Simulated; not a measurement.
{"title": "A matched pair for the selective deposition of HfO₂: HfCp₂Cl₂, with AcOH as the inhibitor, on W(110) and on Si₃N₄", "precursor": "HfCp₂Cl₂ [dichlorobis(cyclopentadienyl)hafnium]", "inhibitor": "AcOH [acetic acid]", "co-reactant": "H₂O [water]", "series": ["Selective deposition: each precursor, after AcOH [acetic acid], on two surfaces. The first is bare W(110), and the second is amorphous Si₃N₄ with 4.3 NH₂ and 4.3 NH per nm²", "Selective deposition: HfCp₂Cl₂ [dichlorobis(cyclopentadienyl)hafnium], after each inhibitor, on two surfaces. The first is bare W(110), and the second is amorphous Si₃N₄ with 4.3 NH₂ and 4.3 NH per nm²"], "method": "Plane-wave PAW DFT, on periodic slabs. Learned potentials quenched any glass and proposed the poses and paths, and r²SCAN+rVV10 refined the lowest, so it gives the structures, bond lengths and charges. The other functionals' energies are single points on those structures, with hybrids only where the slab has a gap. A lower pose or path may exist, and only a few sorts of first reaction were searched. On a layer those were up to three sorts at what is left of the surface, and one attack on the inhibitor.", "known_errors": "Such calculations failed our test of whether they predict a measured selectivity. A kinetic rule, which we fixed beforehand, turned their energies into a call of growth on one surface, on the other, or with no selectivity. It was right for 22 of 50 published cases (44%), where always saying “no selectivity” is right for 25. Of the 25 selective cases it got 6 and had 3 backwards, and it called 9 of the other 25 selective. Where all the functionals agreed it was right for 19 of 38. On 24 further cases it got 11, as does that same guess. This tests the slabs, the energies and that rule together, and says nothing of any one energy's accuracy. The simpler comparisons of rates that are given here weren't tested themselves, and neither they nor the methods' agreement should be read as a forecast of whether or where a film grows. Each surface is one small, ideal patch, which is taken to stay as it is. A rate is that of the most reactive site that was found, however scarce, so a face with few such sites can seem as reactive as one with many. Steps, grain boundaries, dirt, later reactions, the precursor's decomposition in the gas and the growth of nuclei are left out, so a ratio of first steps' rates isn't a film's selectivity. This method's transition states missed our check against measurements: r²SCAN+rVV10 put 18 of 19, mostly of small molecules on silicon and metals, lower against the gas than experiments do, and was off by 0.38 eV on average (76% of their mean size, or 3.7 decades in a rate at 250 °C), and rev-vdW-DF2 by 0.30 eV (59%). A second check judged r²SCAN+rVV10's mean errors by pass marks that we fixed beforehand. Its measurements are mostly of small molecules, and its desorptions mostly of weakly bound ones, near 200 K. The 55 free-energy barriers to desorption from metals were 22% off, mostly too high, which passes, but is no better than guessing one value for all (rev-vdW-DF2 was 30% off, mostly too low, and misses). Without Au and Ag r²SCAN+rVV10's error is 32%, which would miss. The 31 on bare oxides and graphite were 18% off, which passes (rev-vdW-DF2 was 29% off, and misses). The 20 prefactors of desorption were 1.5 decades off, mostly too high, which only just passes, but is no better than guessing one value for all. The 16 free-energy barriers to a first reaction on metals were 26% off, mostly too low, which misses (rev-vdW-DF2 was 26% off, mostly too low, and misses). The 14 free-energy barriers to a layer's decomposition on metals were 51% off, mostly too high, which misses, and is no better than guessing one value for all (rev-vdW-DF2 was 50% off, and misses). The worst was four times too high, in a perfect layer that left its fragments no free site, and 3 more layers gave no value. The 10 chances that a precursor reacts at a collision were 4.2 decades off, too high in 8, which misses, and is no better than guessing one value for all (rev-vdW-DF2 was 4.0 decades off, too high in 8, and misses). About half of those references are our estimates from the dose that saturates a face, whereas the calculation is for its best site. The 12 chances that H₂ or CH₄ reacts at a collision with a metal were 1.6 decades off, too high in 12, which passes (rev-vdW-DF2 was 1.0 decades off, too high in 10, and passes). The 43 full layers' densities were 27% off, which misses. On metals the outcome was right for 42 of 43 molecules that react on heating, and 18 of 27 that leave whole, which misses. Another 5 of its slowest cases hadn't ended. No rate was checked for a precursor of Mo, Ru or Hf, on a native oxide, or for any precursor on a layer. The Si₃N₄ slab isn't in its lowest form. The values here count from the slab as it was prepared, unless they say otherwise.", "definitions": "Energies are electronic ones, in eV, with no zero-point term. A binding energy, a top and a reaction energy count from the surface and the molecule apart, and are negative where they lie lower. A reaction's top is its highest saddle, or what stands in for one, and its products may lie higher still. Its barrier is that top above the whole molecule's bound state, as it's given. No barrier was searched between that state and the gas or a path's start, so the desorption barrier is taken as the binding's size. A reaction's values are those of the site where its path was followed, and its product may lie lower at another. A table of the fastest reaction's rates takes each method's own fastest at each temperature. But on a layer each reaction's way in from the gas was followed too, and gives the top where it's the harder step. A layer's loss counts from the intact layer, with any co-reactant apart. It's that of one of the better-held molecules, so a weaker one may go sooner, and the last ones later. A method that has no value for it is given r²SCAN+rVV10's in the fates. Those and the uptakes are a freshly dosed layer's, before any co-reactant. A star marks what is bound to the surface, and ·H a molecule or ligand that has taken up a hydrogen.", "rates": {"about": "Rates are by transition-state theory, from each named method's energies on r²SCAN+rVV10's structures, with a value for each temperature. The spread is the range of the methods' logarithms. rev-vdW-DF2 and optB88-vdW are close kin, so their agreement shows little. Gases are ideal, with their translation, rigid rotation, symmetry number and spin. Calculated vibrations are r²SCAN+rVV10's harmonic ones, of the whole molecule and of the surface's light atoms that it engages. A small imaginary one counts as real, and any under 50 cm⁻¹ is raised to that. Estimated vibrations come from a rule of ours, which turns a gas's rigid motions into soft vibrations and is fitted to calculated ones, so their prefactors are only typical ones. On 919 calculated states, most of them outside that fit, it misses the free energy's thermal part by 12% on average (about 13-fold in a rate at 280 °C), and by far more with bulky ligands, so it's shifted to match a like calculated state where there is one. For a bulky precursor that is bonded or reacting on an insulator's layer, that shift instead comes from fits of ours to how tightly its structure is held, made on about 4,000 calculated states. With each face left out in turn, they miss those states' thermal part by 5% on average (about threefold in a rate at 250 °C). They're less sure in the most crowded states, and at a top that is no saddle. On a conductor's layer the same fits are used, and are less sure, since they were made on insulators. They're corrected there by half of their mean miss on the clean face, for that precursor or else for others. Every site is taken to cover 0.2 nm², to match the calculated one, to ignore its neighbours and to trap each molecule that strikes it while it's empty. Desorption follows from that by detailed balance. “At once” marks a constant over kT/h, about 10¹³ s⁻¹, where this theory fails and no spread is given. A reaction's rate is how fast an unreacted site is converted for good, if that were its only reaction. A product can fall back until its by-product leaves, or until a further step uses it up, which is assumed to take a second. Only the time that a site spends unreacted is counted, so a rate can exceed that step's. A reaction with no barrier, whose product lies below the bound molecule, is taken straight from the gas, with no wait as that molecule, so its rate is an upper limit. A layer's group that leaves as a molecule counts as lost only once it's in the gas. An H atom that splits off an arriving molecule on a metal is assumed not to return. The rate includes the wait for a molecule, so it can't exceed the collisions, and methods that all reach that limit may still differ on the barrier. Tunnelling, other conformers and a weakly bound molecule's free gliding are left out, so the spread isn't the whole error. These are single steps on an ideal face, and not rates of growth.", "celsius": [150, 250, 350], "pressures_Pa": {"precursor": 10, "inhibitor": 100, "co-reactant": 100}}, "surfaces": {"W(110)": {"is": "bare W(110)", "work_function_eV": {"r²SCAN+rVV10": 4.99}}, "Si₃N₄": {"is": "amorphous Si₃N₄ with 4.3 NH₂ and 4.3 NH per nm²", "note": "This is one patch of 1.2 nm² of one glass, whose sites differ from each other and from other patches'. Its top has tetrahedra that share an edge, which may be unusually reactive.", "its_form_here": "These are the values of another form of the surface, 0.02 eV below the prepared one in r²SCAN+rVV10, to which it relaxed once a molecule was taken off.", "slab's_band_edges_from_the_vacuum_eV": {"r²SCAN+rVV10": {"highest_filled": -4.76, "lowest_empty": -0.85}, "HSE06-D3(BJ)": {"highest_filled": -5.39, "lowest_empty": -0.79}}}}, "precursor_on_the_clean_surfaces": {"W(110)": {"doubts": ["Some of these results are doubtful; see the notes after them."], "whole_molecule": {"held_by": "4 bonds between its C and the face's W, 4 bonds between its Cl and the face's W, 3 bonds between its Hf and the face's W and 1 bond between its H and the face's W", "shortest_distances_Å": {"its C to the face's W": 2.22, "its Cl to the face's W": 2.51, "its Hf to the face's W": 3.09}, "its_most_stretched_bond": "Hf–C, by 23%", "bader_charge_of_the_bound_molecule_e": -1.36, "binding_energy_eV": {"r²SCAN+rVV10": -2.34, "rev-vdW-DF2": -1.89, "optB88-vdW": -1.59, "spread": "0.75 eV (32%)"}, "vibrations": "calculated", "desorption": {"log10_prefactor_per_second_at_250_C": 18.8, "log10_rate_constant_per_second": {"r²SCAN+rVV10": [-10.9, -5.2, -1.4], "rev-vdW-DF2": [-5.5, -0.9, 2.3], "optB88-vdW": [-2.0, 2.0, 4.7], "spread": [8.9, 7.2, 6.1]}}}, "fastest_reaction_by_r²SCAN+rVV10_at_250_C": {"equation": "HfCp₂Cl₂ → Hf(C₅H₅)₂Cl* + Cl*", "doubts": ["Some of these results are doubtful; see the notes after them."], "sort": "scission of its Hf–Cl bond", "bader_charge_of_the_gas's_atoms_at_its_end_e": -0.89, "reaction_energy_eV": {"r²SCAN+rVV10": -2.8, "rev-vdW-DF2": -2.36, "optB88-vdW": -2.14, "spread": "0.66 eV (24%)"}, "vibrations": "calculated", "notes_on_the_results": {"doubts": ["No barrier was found on the path to its product, so its rate is an upper limit.", "Its reaction energy is that of a lower form of the product, to which no way was calculated."]}}, "other_reactions": [{"equation": "HfCp₂Cl₂ → HfC₁₀H₈Cl* + H* + H* + Cl*, in which further bonds part too", "doubts": ["Some of these results are doubtful; see the notes after them."], "r²SCAN+rVV10": {"reaction_energy_eV": -6.07}, "notes_on_the_results": {"doubts": ["One of its bonds parts where no saddle was located, so its saddle is that of another stage.", "Its saddle is very loose, or another motion's.", "Bonds other than its own changed too, and the energies include that.", "Its reaction energy is that of a lower form of the product, to which no way was calculated."]}}], "notes_on_the_results": {"doubts": ["The bound molecule has a bond far longer than in the gas (Hf–C, by 23%), so it's only loosely called whole."]}}, "Si₃N₄": {"cell": "1.16 nm², 105 atoms before the gas, 1×1 k-points and 510 eV", "whole_molecule": {"held_by": "no bond or hydrogen bond, going by distances", "shortest_distances_Å": {"its C to the face's H": 2.35}, "bader_charge_of_the_bound_molecule_e": -0.03, "binding_energy_eV": {"r²SCAN+rVV10": -0.97, "rev-vdW-DF2": -0.85, "optB88-vdW": -1.08, "HSE06-D3(BJ)": -1.12, "ωB97M-V": -1.09, "spread": "0.27 eV (28%)"}, "vibrations": "calculated", "desorption": {"log10_prefactor_per_second_at_250_C": 17.8, "log10_rate_constant_per_second": {"r²SCAN+rVV10": [7.6, 9.6, 10.9], "rev-vdW-DF2": [9.0, 10.7, 11.8], "optB88-vdW": [6.2, 8.4, 9.9], "HSE06-D3(BJ)": [5.7, 8.1, 9.6], "ωB97M-V": [6.2, 8.4, 9.9], "spread": [3.3, 2.6, 2.2]}}}, "fastest_reaction_by_r²SCAN+rVV10_at_250_C": {"equation": "N–H* + HfCp₂Cl₂ → N–Hf(C₅H₅)₂Cl* + HCl", "sort": "exchange of its Cl with the face's N–H", "lengths_at_its_top_Å": {"N–H, parting": 1.49, "Hf–Cl, parting": 2.65, "Hf–N, forming": 2.22}, "reaction_energy_with_the_by_product_in_the_gas_eV": {"r²SCAN+rVV10": 0.54, "rev-vdW-DF2": 0.53, "optB88-vdW": 0.36, "HSE06-D3(BJ)": 0.37, "ωB97M-V": 0.43, "spread": "0.18 eV (33%)"}, "vibrations": "calculated", "log10_prefactor_per_second_at_250_C": 11.5, "notes_on_the_results": {"doubts": ["At its path's end the HCl has given its proton to another atom, so its desorption energy includes its forming again."]}}, "other_reactions": [{"equation": "N–H* + HfCp₂Cl₂ → N–Hf(C₅H₅)Cl₂* + CpH", "doubts": ["Some of these results are doubtful; see the notes after them."], "r²SCAN+rVV10": {"reaction_energy_with_the_by_product_in_the_gas_eV": 0.75, "the_same_with_the_product_settled_to_a_lower_form_which_the_rates_do_not_use_eV": 0.08}, "notes_on_the_results": {"doubts": ["A stretch of its way has no located saddle, and a higher one may lie there."]}}]}}, "inhibitor_on_the_clean_surfaces": {"W(110)": {"doubts": ["Some of these results are doubtful; see the notes after them."], "whole_molecule": {"held_by": "1 bond between its C and the face's W and 3 bonds between its O and the face's W", "shortest_distances_Å": {"its C to the face's W": 2.2, "its O to the face's W": 2.11}, "its_most_stretched_bond": "C–O, by 21%", "bader_charge_of_the_bound_molecule_e": -1.06, "binding_energy_eV": {"r²SCAN+rVV10": -2.12, "rev-vdW-DF2": -1.82, "optB88-vdW": -1.83, "spread": "0.30 eV (14%)"}, "vibrations": "calculated", "desorption": {"log10_prefactor_per_second_at_250_C": 18.9, "log10_rate_constant_per_second": {"r²SCAN+rVV10": [-5.9, -1.2, 2.0], "rev-vdW-DF2": [-2.4, 1.7, 4.5], "optB88-vdW": [-2.5, 1.6, 4.4], "spread": [3.5, 2.9, 2.5]}}}, "fastest_reaction_by_r²SCAN+rVV10_at_250_C": {"equation": "AcOH → OAc* + H*, by O–H scission", "sort": "scission of its O–H bond", "lengths_at_its_top_Å": {"O–H, parting": 1.28}, "bader_charge_of_the_gas's_atoms_at_its_end_e": -1.18, "vibrations": "calculated and estimated", "log10_prefactor_per_second_at_250_C": 15.1}, "other_reactions": [{"equation": "AcOH → C₂H₃O₂* + H*, by C–H scission", "doubts": ["Some of these results are doubtful; see the notes after them."], "notes_on_the_results": {"doubts": ["Its reaction energy is that of a lower form of the product, to which no way was calculated."]}}], "notes_on_the_results": {"doubts": ["The bound molecule has a bond far longer than in the gas (C–O, by 21%), so it's only loosely called whole."]}}, "Si₃N₄": {"cell": "1.16 nm², 105 atoms before the gas, 1×1 k-points and 540 eV", "whole_molecule": {"held_by": "1 hydrogen bond between its H and the face's N and 2 hydrogen bonds between its O and the face's H", "shortest_distances_Å": {"its H to the face's N": 1.56, "its O to the face's H": 1.89}, "its_most_stretched_bond": "O–H, by 8%", "bader_charge_of_the_bound_molecule_e": -0.1, "binding_energy_eV": {"r²SCAN+rVV10": -1.02, "rev-vdW-DF2": -0.93, "optB88-vdW": -1.04, "HSE06-D3(BJ)": -1.05, "ωB97M-V": -0.95, "spread": "0.12 eV (12%)"}, "vibrations": "calculated", "desorption": {"log10_prefactor_per_second_at_250_C": 18.2, "log10_rate_constant_per_second": {"r²SCAN+rVV10": [6.9, 9.0, 10.5], "rev-vdW-DF2": [7.9, 9.9, 11.2], "optB88-vdW": [6.6, 8.9, 10.3], "HSE06-D3(BJ)": [6.5, 8.8, 10.3], "ωB97M-V": [7.8, 9.8, 11.1], "spread": [1.4, 1.1, 0.9]}}}, "fastest_reaction_by_r²SCAN+rVV10_at_250_C": {"equation": "NH₂* + AcOH → OAc* + NH₃", "doubts": ["Some of these results are doubtful; see the notes after them."], "sort": "condensation of its O–H with the face's N–H group", "lengths_at_its_top_Å": {"O–H, parting": 1.55, "H–N, forming": 1.07, "Si–O, forming": 2.17}, "reaction_energy_with_the_by_product_in_the_gas_eV": {"r²SCAN+rVV10": -0.68, "rev-vdW-DF2": -0.58, "optB88-vdW": -0.68, "HSE06-D3(BJ)": -0.63, "ωB97M-V": -0.69, "spread": "0.11 eV (16%)"}, "desorption_barrier_of_the_by_product_eV": {"r²SCAN+rVV10": 0.33, "rev-vdW-DF2": 0.28, "optB88-vdW": 0.34, "HSE06-D3(BJ)": 0.29, "ωB97M-V": 0.34, "spread": "0.06 eV (18%)"}, "vibrations": "calculated and estimated", "log10_prefactor_per_second_at_250_C": 13.3, "notes_on_the_results": {"doubts": ["Its top has no imaginary vibration among the atoms that were moved, so it's very flat, or needs more of the face to move."]}}, "other_reactions": [{"equation": "AcOH → OAc* + H*, by O–H scission, opening one of the face's Si–N bonds", "notes_on_the_results": {"doubts": ["At 250 °C its product mostly falls back."]}}]}}, "inhibitor_layers": {"W(110)": {"molecules_in_the_cell": 11, "molecules_per_nm2": 7.4, "height_Å": 4.7, "bonds_to_the_face": {"O–W": {"for_each_molecule": 1.9, "mean_Å": 2.08}}, "share_of_the_face_hidden_from_above": 0.98, "widest_opening_from_above_Å": 0.5, "widest_opening_with_one_missing_Å": 0.9, "energy_of_adding_the_first_eV": {"r²SCAN+rVV10": -2.27, "rev-vdW-DF2": -2.1, "optB88-vdW": -2.2, "spread": "0.17 eV (7%)"}, "loss_by_heat": {"equation": "C₂H₃O₂* → C₂H₃O* + O*", "doubts": ["An acid's layer on a metal may also decompose by C–H scission, which wasn't searched, and so may go far sooner than this.", "Some of these results are doubtful; see the notes after them."], "reaction_energy_eV": {"r²SCAN+rVV10": 2.0, "rev-vdW-DF2": 1.94, "optB88-vdW": 1.96, "spread": "0.06 eV (3%)"}, "vibrations": "calculated and estimated", "log10_rate_of_crossing_its_top_per_molecule_per_second": {"r²SCAN+rVV10": [-12.4, -7.5, -4.1], "rev-vdW-DF2": [-11.5, -6.8, -3.5], "optB88-vdW": [-12.0, -7.2, -3.9], "spread": [0.9, 0.7, 0.6]}, "notes_on_the_results": {"doubts": ["By r²SCAN+rVV10 at 250 °C its product mostly falls back, so its rate of crossing is an upper limit on its decomposing by this path.", "In C₂H₃O₂* → C₂H₃O* + O* nothing was followed to the gas. Its products lie where the path ended, which may be far above their lowest places. So the molecule may decompose nearly as fast as it crosses that top.", "The layer is crowded, in that its weakest molecule gains 1.5 eV less than a lone one in r²SCAN+rVV10. Any one molecule's loss can relieve that, so a fast loss may only thin the layer."]}}, "loss_by_H₂O": {"equation": "C₂H₃O₂* + H₂O → AcOH + OH*", "doubts": ["Some of these results are doubtful; see the notes after them."], "reaction_energy_with_the_by_product_in_the_gas_eV": {"r²SCAN+rVV10": 1.15, "optB88-vdW": 1.14}, "the_same_with_the_product_settled_to_a_lower_form_which_the_rates_do_not_use_eV": {"r²SCAN+rVV10": 0.74, "rev-vdW-DF2": 0.55, "optB88-vdW": 0.64, "spread": "0.19 eV (26%)"}, "vibrations": "calculated", "log10_rate_per_molecule_per_second": {"r²SCAN+rVV10": [-23.5, -18.8, -15.6], "rev-vdW-DF2": [-25.2, -20.2, -16.8], "optB88-vdW": [-25.2, -20.1, -16.7], "spread": [1.7, 1.4, 1.2]}, "notes_on_the_results": {"doubts": ["Its saddle is DFT's version of a proposed path's top, and wasn't joined to the reactants and the product, so a higher one may lie on the way.", "The layer is crowded, in that its weakest molecule gains 1.5 eV less than a lone one in r²SCAN+rVV10. Any one molecule's loss can relieve that, so a fast loss may only thin the layer."]}}}, "Si₃N₄": {"form": "a layer of C₂H₃O₂ from AcOH, held by O–Si bonds, in place of some of the face's NH₂ (AcOH + NH₂* → C₂H₃O₂* + NH₃)", "molecules_in_the_cell": 5, "molecules_per_nm2": 4.3, "height_Å": 2.9, "bonds_to_the_face": {"O–Si": {"for_each_molecule": 1.0, "mean_Å": 1.67}}, "hydrogen_bonds": {"the face's N–H to its O": {"for_each_molecule": 0.6, "mean_Å": 2.16}}, "share_of_the_face_hidden_from_above": 0.73, "widest_opening_from_above_Å": 3.4, "widest_opening_with_one_missing_Å": 3.4, "face's_protons_left_in_the_cell": {"N–H": 5}, "energy_of_adding_the_first_eV": {"r²SCAN+rVV10": -0.74, "rev-vdW-DF2": -0.68, "optB88-vdW": -0.79, "HSE06-D3(BJ)": -0.7, "ωB97M-V": -0.77, "spread": "0.11 eV (15%)"}, "loss_by_heat": {"equation": "C₂H₃O₂* + H* → AcOH", "doubts": ["Some of these results are doubtful; see the notes after them."], "note": "In r²SCAN+rVV10 its top is crossed far faster than this, and the rate is set by the escape of what leaves.", "reaction_energy_with_the_by_product_adsorbed_eV": {"r²SCAN+rVV10": 1.95, "rev-vdW-DF2": 1.85, "optB88-vdW": 1.94, "HSE06-D3(BJ)": 1.97, "ωB97M-V": 2.05, "spread": "0.20 eV (10%)"}, "reaction_energy_with_the_by_product_in_the_gas_eV": {"r²SCAN+rVV10": 4.13, "rev-vdW-DF2": 3.84, "optB88-vdW": 4.05, "HSE06-D3(BJ)": 4.16, "ωB97M-V": 4.24, "spread": "0.40 eV (10%)"}, "vibrations": "calculated", "log10_rate_per_molecule_per_second": {"r²SCAN+rVV10": [-30.1, -20.9, -14.6], "rev-vdW-DF2": [-26.7, -18.1, -12.3], "optB88-vdW": [-29.2, -20.1, -14.0], "HSE06-D3(BJ)": [-30.4, -21.1, -14.9], "ωB97M-V": [-31.4, -21.9, -15.5], "spread": [4.7, 3.8, 3.2]}, "notes_on_the_results": {"doubts": ["One of its bonds parts where no saddle was located, so its saddle is that of another stage.", "Its saddle is very loose, or another motion's.", "The layer is crowded, in that its weakest molecule gains 0.3 eV less than a lone one in r²SCAN+rVV10. Any one molecule's loss can relieve that, so a fast loss may only thin the layer."]}}, "loss_by_H₂O": {"equation": "C₂H₃O₂* + H₂O → AcOH + OH*", "doubts": ["Some of these results are doubtful; see the notes after them."], "reaction_energy_with_the_by_product_in_the_gas_eV": {"r²SCAN+rVV10": -0.06, "rev-vdW-DF2": -0.08, "optB88-vdW": 0.02, "HSE06-D3(BJ)": -0.05, "ωB97M-V": 0.03, "spread": "0.11 eV"}, "vibrations": "calculated", "log10_rate_per_molecule_per_second": {"r²SCAN+rVV10": [-3.3, -2.5, -2.0], "rev-vdW-DF2": [-3.9, -3.0, -2.4], "optB88-vdW": [-3.5, -2.7, -2.1], "HSE06-D3(BJ)": [-5.0, -3.9, -3.1], "ωB97M-V": [-4.0, -3.1, -2.5], "spread": [1.7, 1.4, 1.1]}, "notes_on_the_results": {"doubts": ["One of its bonds parts where no saddle was located, so its saddle is that of another stage.", "The layer is crowded, in that its weakest molecule gains 0.3 eV less than a lone one in r²SCAN+rVV10. Any one molecule's loss can relieve that, so a fast loss may only thin the layer."]}}}}, "precursor_on_a_full_layer": {"W(110)": {"cell": "1.48 nm², with 161 atoms in the slab and its layer, 2×2 k-points and a cutoff of 540 eV", "whole_molecule": {"held_by": "no bond or hydrogen bond, going by distances", "shortest_distances_Å": {"its Hf to an inhibitor's H": 3.35}, "height_of_its_Hf_above_the_undisturbed_layer's_highest_heavy_atom_Å": 4.2, "bader_charge_of_the_bound_molecule_e": -0.03, "binding_energy_eV": {"r²SCAN+rVV10": -0.55, "rev-vdW-DF2": -0.46, "optB88-vdW": -0.66, "spread": "0.20 eV (36%)"}, "vibrations": "estimated", "desorption": {"log10_rate_constant_per_second": {"r²SCAN+rVV10": [12.4, "at once", "at once"], "rev-vdW-DF2": ["at once", "at once", "at once"], "optB88-vdW": [11.1, 12.4, "at once"]}}}}, "Si₃N₄": {"cell": "1.16 nm², with 125 atoms in the slab and its layer, 1×1 k-points and a cutoff of 540 eV", "not_searched": ["The clean face's reaction N–H* + HfCp₂Cl₂ → N–Hf(C₅H₅)Cl₂* + CpH wasn't searched here."], "whole_molecule": {"held_by": "no bond or hydrogen bond, going by distances", "shortest_distances_Å": {"its Cl to an inhibitor's H": 2.72}, "height_of_its_Hf_above_the_undisturbed_layer's_highest_heavy_atom_Å": 1.6, "bader_charge_of_the_bound_molecule_e": 0.02, "binding_energy_eV": {"r²SCAN+rVV10": -0.92, "rev-vdW-DF2": -0.78, "optB88-vdW": -1.12, "HSE06-D3(BJ)": -0.96, "ωB97M-V": -1.08, "spread": "0.34 eV (37%)"}, "vibrations": "estimated", "desorption": {"log10_prefactor_per_second_at_250_C": 17.6, "log10_rate_constant_per_second": {"r²SCAN+rVV10": [8.0, 9.9, 11.1], "rev-vdW-DF2": [9.6, 11.2, 12.2], "optB88-vdW": [5.6, 7.9, 9.5], "HSE06-D3(BJ)": [7.5, 9.4, 10.7], "ωB97M-V": [6.1, 8.3, 9.8], "spread": [4.0, 3.3, 2.7]}}}, "other_reactions": [{"equation": "N–H* + HfCp₂Cl₂ → N–Hf(C₅H₅)₂Cl* + HCl", "doubts": ["Its way in between the inhibitors wasn't followed all the way from the gas, and may have a higher point."], "r²SCAN+rVV10": {"reaction_energy_with_the_by_product_in_the_gas_eV": 2.06}}]}}, "precursor_on_a_layer_with_one_molecule_missing": {"W(110)": {"cell": "1.48 nm², with 154 atoms in the slab and its layer, 2×2 k-points and a cutoff of 540 eV", "whole_molecule": {"held_by": "no bond or hydrogen bond, going by distances", "shortest_distances_Å": {"its Cl to an inhibitor's H": 2.88}, "height_of_its_Hf_above_the_undisturbed_layer's_highest_heavy_atom_Å": 4.3, "bader_charge_of_the_bound_molecule_e": -0.12, "binding_energy_eV": {"r²SCAN+rVV10": -0.44, "rev-vdW-DF2": -0.38, "optB88-vdW": -0.56, "spread": "0.18 eV (41%)"}, "vibrations": "estimated", "desorption": {"log10_rate_constant_per_second": {"r²SCAN+rVV10": ["at once", "at once", "at once"], "rev-vdW-DF2": ["at once", "at once", "at once"], "optB88-vdW": [12.3, "at once", "at once"]}}}}, "Si₃N₄": {"cell": "1.16 nm², with 121 atoms in the slab and its layer, 1×1 k-points and a cutoff of 540 eV", "not_searched": ["The clean face's reaction N–H* + HfCp₂Cl₂ → N–Hf(C₅H₅)Cl₂* + CpH wasn't searched here."], "whole_molecule": {"held_by": "no bond or hydrogen bond, going by distances", "shortest_distances_Å": {"its H to an inhibitor's O": 2.42}, "height_of_its_Hf_above_the_undisturbed_layer's_highest_heavy_atom_Å": 1.4, "bader_charge_of_the_bound_molecule_e": 0.01, "binding_energy_eV": {"r²SCAN+rVV10": -1.05, "rev-vdW-DF2": -0.93, "optB88-vdW": -1.25, "HSE06-D3(BJ)": -1.11, "ωB97M-V": -1.2, "spread": "0.32 eV (30%)"}, "vibrations": "estimated", "desorption": {"log10_prefactor_per_second_at_250_C": 17.6, "log10_rate_constant_per_second": {"r²SCAN+rVV10": [6.5, 8.6, 10.1], "rev-vdW-DF2": [7.9, 9.8, 11.0], "optB88-vdW": [4.1, 6.7, 8.4], "HSE06-D3(BJ)": [5.7, 8.0, 9.6], "ωB97M-V": [7.1, 8.8]}}}, "fastest_reaction_by_r²SCAN+rVV10_at_250_C": {"equation": "[C₂H₃O₂]* + HfCp₂Cl₂ → Cl* + [C₂H₃O₂]Hf(C₅H₅)₂Cl, where the inhibitor's group is in square brackets", "sort": "an attack at the O that anchors the inhibitor, with a ligand going to the face's Si", "lengths_at_its_top_Å": {"Hf–Cl, parting": 2.52, "O–Si, parting": 2.24, "Hf–O, forming": 2.8, "Cl–Si, forming": 2.32}, "reaction_energy_with_the_by_product_in_the_gas_eV": {"r²SCAN+rVV10": 0.33, "rev-vdW-DF2": 0.27, "optB88-vdW": 0.34, "HSE06-D3(BJ)": 0.36, "ωB97M-V": 0.38, "spread": "0.11 eV (33%)"}, "desorption_barrier_of_the_by_product_eV": {"r²SCAN+rVV10": 0.81, "rev-vdW-DF2": 0.75, "optB88-vdW": 1.06, "HSE06-D3(BJ)": 0.95, "ωB97M-V": 0.93, "spread": "0.31 eV (38%)"}, "vibrations": "estimated", "log10_prefactor_per_second_at_250_C": 11.3}, "other_reactions": [{"equation": "N–H* + HfCp₂Cl₂ → N–Hf(C₅H₅)₂Cl* + HCl", "r²SCAN+rVV10": {"reaction_energy_with_the_by_product_in_the_gas_eV": 0.94}}]}}, "comparison": {"about": "These are calculated steps on ideal slabs, and no forecast of whether or where a film grows, even where the methods agree. A rule that we built on such steps called 22 of 50 published cases of selective deposition rightly (44%), where always saying “no selectivity” gets 25. What follows comes from the same states as the rates above. The precursor's uptake is how often an empty site gains it for at least a second. Where the bound molecule stays that long, every collision is assumed to count, less any that a calculated saddle before that state turns back. Otherwise it's the collisions times the chance of its likeliest reaction that leaves its central atom there. It has a range where a product can fall back or carry that atom off, or where the whole molecule, if it ignored its neighbours, would fill most sites but leaves within a second, as the further step that uses that state up takes a second or no time. Where r²SCAN+rVV10 has a by-product leave within that second, its calculated exit is the further step, and gives no range. By our own criterion the inhibitor stays where a lone molecule takes the layer's form within 100 s at 100 Pa, and then can't return to the gas within a second. A form that loses an H to a metal, or an acidic one to a bare metallic nitride's N or a metal's adsorbed O (whose hop to the metal is assumed), stays instead unless it's over 0.2 eV uphill in free energy, with that H adsorbed or gone as H₂ at 0.1 Pa, and always where we lack the H's energy. The layer is then taken to be complete, unless heat removes one of its molecules, or takes one over the top of a scission on a metal (other than a β hydrogen's), within a second, which may only thin it, and the precursor then has no rate. Nor has it where a form that wouldn't last crosses such a top, or loses one of two fragments other than H, sooner than it returns to the gas. Otherwise, where no form stays the surface is taken to be clean, though a few molecules may still break there, and where only another form does, whose layer wasn't calculated, the precursor has no rate. A layer is full by our own cut-off on what a further molecule gains, and a missing molecule's site is as it was before the inhibitor came. Further bonds, cross-links and reactions of a molecule's leftover ligands are left out, and only a few sorts of loss were searched. A form that has given off a by-product is assumed not to return, though on a hydroxylated oxide it might, by taking a neighbouring OH's proton.", "the_inhibitor's_fate": {"W(110)": {"note": "These leave out a possible way of decomposing, which wasn't searched.", "r²SCAN+rVV10": ["stays", "stays", "stays"], "rev-vdW-DF2": ["stays", "stays", "stays but may not fill its layer"], "optB88-vdW": ["stays", "stays", "stays"]}, "Si₃N₄": {"r²SCAN+rVV10": ["stays", "stays", "stays"], "rev-vdW-DF2": ["stays", "stays", "stays"], "optB88-vdW": ["stays", "stays", "stays"], "HSE06-D3(BJ)": ["stays", "stays", "stays"], "ωB97M-V": ["stays", "stays", "stays"]}}, "log10_of_the_precursor's_uptake_on_W(110)_over_that_on_Si₃N₄": {"without the inhibitor": {"r²SCAN+rVV10": [7.2, 6.7], "rev-vdW-DF2": [8.1, 7.3, 7.0], "optB88-vdW": [6.1, 5.6, 5.6]}}, "at_250_C": {"the inhibitor": "By r²SCAN+rVV10, on W(110) the inhibitor stays, and on Si₃N₄ it stays. On W(110) the layer may decompose far sooner than calculated, by a scission that wasn't searched. On Si₃N₄ H₂O removes a better-held molecule of the layer in very roughly 10^3 s (C₂H₃O₂* + H₂O → AcOH + OH*, -0.1 eV), which may only thin it, as it's crowded. What that leaves can differ from the calculated gap.", "without the inhibitor": "By r²SCAN+rVV10, on W(110) the precursor binds by 2.3 eV and stays, and is assumed to be taken up at every collision, which is an upper limit, as any barrier on its way in is left out. On W(110) its bound state already has a bond far longer than in the gas, and so is partly reacted. On Si₃N₄ the precursor is taken up by reacting (N–H* + HfCp₂Cl₂ → N–Hf(C₅H₅)₂Cl* + HCl), at about 10^-3 s⁻¹. Its calculated uptake is at least tenfold faster on W(110) by all 3 methods."}}}